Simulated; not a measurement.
{"capacitor": "A film of polar (Pca2₁) HfO₂ (001), 8 cation planes thick, at the polar bulk's lattice, between W(110) electrodes, with 1/2 H added for each outermost cation at the top face", "model": "It's a periodic stack at 0 K, which starts as one domain with abrupt, coherent interfaces, though the search may move their outermost anions. One slab of the electrode joins the film's top to the next image's bottom, which shorts the capacitor. The cell's area is 78.5 Å², each plane has 6 of the film's cations, and the electrodes are strained onto it. Unless a change is named, the film starts stoichiometric, with each face ending in half of a plane of O, one for each outermost cation. Polarisation is counted from the cubic fluorite's, with every O kept between its two planes of cations.", "method": "Plane-wave PAW DFT in VASP 6.6.1 at 520 eV, with 2 irreducible k-points, Gaussian smearing of 0.15 eV and no spin. For each face the learned potential PET-MAD proposed structures, from a basin-hopping search of the registry and the outermost atoms' places, at one orientation of the electrode. Where it found several low ones, they were ranked by three DFT steps each, in a film of 6 cation planes whose middle was held as in the bulk. The whole stack's atoms and its third cell vector were then relaxed in r²SCAN+rVV10, with PET-MAD proposing the steps. Every other method is a single point on that structure. A barrier is the distance from the Fermi level to the film's band edge, extrapolated to its outermost cations along the straight line of the electrostatic potential at its middle's atoms, whose slope is the field. In a polar (001) fluorite that line is fitted with a tail from each face, which falls to 31% a plane, so its field is the one that the middle would have without the faces' distortions. r²SCAN+rVV10's edges are those of a crystal that repeats the film's middle, on a Γ-centred mesh and without spin–orbit coupling. Each other method's edges are those, moved by its difference from r²SCAN+rVV10 in the bulk. r²SCAN+rVV10, PBEsol, LDA and RPBE, whose gaps are too small, are each self-consistent in the whole stack, as is TASK, whose gap is wider. The values with HSE06's edges keep r²SCAN+rVV10's potential and Fermi level in the stack. The polarisation is the Berry phase of the crystal that repeats the middle, and the displacement field adds the electrons' response to the film's field, by PBEsol's optical permittivity. A layer's offset is null where it lacks a fifth or more of the bulk's anions. A contact is a pair within 1.2 times the sum of its covalent radii, and isn't a bond where anions lie between two metals.", "known_errors": "These ideal interfaces miss our marks against measured ones, which are rough, oxidised and full of defects. Our 52 barriers with HSE06's edges are a mean of 0.6 eV (28%) off, counting three that we couldn't calculate as wholly wrong, and their changes between electrodes 0.47 eV (94%), with 71% of signs right. In GaN the Fermi level always came out too near the valence band, by up to 1.2 eV. In our own tests, HSE06 in the whole stack differed from its edges alone by a mean of 0.15 eV, and by up to 0.7 (25%). An electrode twice as thick moved two stacks' barriers by up to 0.07 eV (3%), and Quantum ESPRESSO matched VASP's PBEsol barriers to a mean of 0.01 eV (under 1%). The barriers' changes on switching also miss our mark. Eight are a mean of 0.7 eV (130%) from measured ones, which is worse than guessing no change. SrRuO₃'s screening length on BaTiO₃ is 2.1 and 3.4 times two measured ones. An electrode twice as thick moved two stacks' changes by 0.05 eV (14 and 10%). The four built-in voltages that we checked against measurements were a mean of 1.3 V (about 190%) off, and two had the wrong sign. These energies have no measured values to be checked against. Faces of nearly the same energy can have very different barriers, and the search can miss a lower one. Between HfO₂, Hf₀.₅Zr₀.₅O₂ and ZrO₂ on one electrode, beyond the usual shift between those films, 30% of the barriers differed by over 0.25 eV (14% of their mean), and the worst by 2.5 eV, which can reverse the change on switching. So such a difference may come from the face that was found, and not from the film or electrode.", "numerical_checks": {"polarised_upwards": "The relaxation took 6 DFT points, and left a largest force of 0.026 eV/Å. With the faces' tails fitted, r²SCAN+rVV10's voltage across the film, as the top's barrier less the bottom's, is 0.33 V, where a plain line gives 0.17. A single point with spin ended with no moment over 0.05 µB. A finer k-mesh moves PBEsol's barriers by up to 0.022 eV (0.5% of its gap), and the voltage across the film from 0.314 to 0.310 V (by 1%).", "polarised_downwards": "The relaxation took 6 DFT points, and left a largest force of 0.035 eV/Å. With the faces' tails fitted, r²SCAN+rVV10's voltage across the film, as the top's barrier less the bottom's, is -0.31 V, where a plain line gives -0.11. A single point with spin ended with no moment over 0.05 µB. A finer k-mesh moves PBEsol's barriers by up to 0.032 eV (0.7% of its gap), and the voltage across the film from -0.295 to -0.304 V (by 3%)."}, "the_film's_bulk": {"lattice": "stress-free", "atoms_in_its_cell": 12, "that_cell's_r²SCAN+rVV10_edges_A": [5.221, 5.012, 5.035], "angles_deg": [90.0, 90.0, 90.0], "gaps_eV": {"r²SCAN+rVV10": 4.95, "PBEsol": 4.36, "LDA": 4.28, "RPBE": 4.54, "TASK": 5.82, "HSE06": 6.12}, "the_polar_phase's_r²SCAN+rVV10_polarisation_across_the_film_uC_per_cm2": 54.8, "its_PBEsol_optical_permittivity": 5.0}, "the_electrodes": {"crystal": "bcc W", "face": "W(110)", "r²SCAN+rVV10_bulk_a_b_c_A": [3.153, 3.153, 3.153], "principal_strains_to_fit_the_film_percent": [1.7, -0.1], "atomic_planes": 5, "atoms_in_its_first_plane": {"W": 11}}, "on_switching": {"about": "Each polarity has its own lowest interfaces, so these include any change in their bonding or registry, which a real electrode may not follow. The effective screening length is ε₀ times the barrier's change over the displacement field's, and is negative where that bonding outweighs the imperfect screening.", "the_bottom_electrode": {"electron_barrier_with_the_polarisation_pointing_away_less_towards_it_eV": {"r²SCAN+rVV10": -0.48, "PBEsol": -0.43, "LDA": -0.43, "RPBE": -0.45, "TASK": -0.51, "the_methods_agree_in_sign": "yes", "PBEsol_on_a_finer_k-mesh": -0.42}, "r²SCAN+rVV10_effective_screening_length_A": -0.037}, "the_top_electrode": {"electron_barrier_with_the_polarisation_pointing_away_less_towards_it_eV": {"r²SCAN+rVV10": -0.16, "PBEsol": -0.18, "LDA": -0.16, "RPBE": -0.17, "TASK": -0.17, "the_methods_agree_in_sign": "yes", "PBEsol_on_a_finer_k-mesh": -0.19}, "r²SCAN+rVV10_effective_screening_length_A": -0.012}, "built-in_voltage_as_the_top's_electron_barrier_less_the_bottom's_interpolated_to_no_displacement_field_V": {"r²SCAN+rVV10": 0.01, "PBEsol": 0.01, "LDA": 0.01, "RPBE": 0.01, "TASK": 0.01, "the_methods_agree_in_sign": "too close to tell"}, "mean_of_the_two_electron_barriers_upwards_less_downwards_eV": {"r²SCAN+rVV10": -0.16, "PBEsol": -0.12, "LDA": -0.14, "RPBE": -0.14, "TASK": -0.17, "the_methods_agree_in_sign": "yes"}, "energy_polarised_upwards_less_downwards_J_per_m2": {"r²SCAN+rVV10": -0.11, "PBEsol": -0.11, "LDA": -0.11, "RPBE": -0.09, "the_methods_agree_in_sign": "yes", "PBEsol_on_a_finer_k-mesh": -0.12}, "r²SCAN+rVV10_voltage_on_the_top_electrode_that_would_make_both_equally_stable_to_first_order_V": 0.09}, "what_the_change_does": {"about": "These are against the same capacitor with no change. The changed face was searched afresh, so they include any change in its reconstruction or registry, which can outweigh a small change's own effect. The H comes from H₂ at 0 K, with no zero-point energy or correction of the molecule's binding.", "without_the_change": "It stays polar, with 107% of the bulk's polarisation across its middle.", "polarised_upwards": {"outcome": "It stays polar, with 104% of the bulk's polarisation across its middle.", "shift_of_the_top's_electron_barrier_eV": {"r²SCAN+rVV10": -0.17, "PBEsol": -0.15, "LDA": -0.14, "RPBE": -0.15, "TASK": -0.18, "the_methods_agree_in_sign": "yes"}, "energy_of_the_change_eV_for_each_atom_added": {"r²SCAN+rVV10": -0.71, "PBEsol": -0.71, "LDA": -0.85, "RPBE": -0.41, "the_methods_agree_in_sign": "yes", "PBEsol_on_a_finer_k-mesh": -0.71}}, "polarised_downwards": {"outcome": "It stays polar, with 104% of the bulk's polarisation across its middle.", "shift_of_the_top's_electron_barrier_eV": {"r²SCAN+rVV10": 0.15, "PBEsol": 0.12, "LDA": 0.15, "RPBE": 0.14, "TASK": 0.17, "the_methods_agree_in_sign": "yes"}, "energy_of_the_change_eV_for_each_atom_added": {"r²SCAN+rVV10": -0.53, "PBEsol": -0.53, "LDA": -0.67, "RPBE": -0.27, "the_methods_agree_in_sign": "yes", "PBEsol_on_a_finer_k-mesh": -0.52}}}, "polarised_upwards": {"outcome": "It stays polar, with 104% of the bulk's polarisation across its middle.", "between_the_outermost_cation_planes_A": 17.54, "barriers_at_the_bottom_and_top_eV": {"HSE06's edges on r²SCAN+rVV10's line-up": {"for_electrons": [2.29, 2.62], "for_holes": [3.86, 3.53]}, "r²SCAN+rVV10": {"for_electrons": [1.87, 2.2], "for_holes": [3.11, 2.78]}, "PBEsol": {"for_electrons": [1.59, 1.91], "for_holes": [2.8, 2.49]}, "LDA": {"for_electrons": [1.51, 1.82], "for_holes": [2.8, 2.49]}, "RPBE": {"for_electrons": [1.71, 2.03], "for_holes": [2.86, 2.54]}, "TASK": {"for_electrons": [2.33, 2.69], "for_holes": [3.52, 3.17]}, "PBEsol_on_a_finer_k-mesh": {"for_electrons": [1.57, 1.88], "for_holes": [2.82, 2.51]}}, "upward_field_in_the_film_MV_per_cm": {"r²SCAN+rVV10": 1.9, "PBEsol": 1.8, "LDA": 1.8, "RPBE": 1.8, "TASK": 2.0}, "r²SCAN+rVV10_in_the_middle": {"upward_polarisation_of_its_structure_at_no_field_uC_per_cm2": 57.2, "upward_displacement_field_uC_per_cm2": 58.0, "strain_across_the_film_percent": -0.2}, "r²SCAN+rVV10_cation_planes_from_the_bottom": {"height_A": [0.0, 2.49, 5.02, 7.53, 10.05, 12.56, 15.06, 17.54], "cations'_offset_above_their_layer's_anions_A": [null, 0.28, 0.3, 0.3, 0.3, 0.3, 0.31, null], "that_offset_in_the_bulk_A": [0.29, 0.29, 0.29, 0.29, 0.29, 0.29, 0.29, 0.29], "states_at_the_Fermi_level_per_eV_and_cation": [0.097, 0.005, 0.00025, 1.9e-05, 4.6e-05, 0.00049, 0.0072, 0.2], "cations'_mean_Bader_charge_e": [2.44, 2.65, 2.65, 2.65, 2.66, 2.66, 2.65, 2.35]}, "r²SCAN+rVV10_interfaces": {"bottom": {"outermost_cations_to_the_electrode's_first_plane_A": 2.79, "that_plane's_buckling_A": 0.25, "outermost_non-metals'_heights_beyond_those_cations_A": {"O": [1.11, 1.18, 1.21, 1.35, 1.36, 1.48]}, "contacts_from_the_film_to_the_electrode": [{"pair": "O–W", "per_nm2": 19.1, "shortest_and_mean_A": [2.06, 2.18]}, {"pair": "Hf–W", "per_nm2": 28.0, "shortest_and_mean_A": [2.93, 3.43]}], "Bader_charge_of_the_electrode's_nearer_half_e_per_nm2": 3.17, "outermost_non-metals'_mean_Bader_charges_e": {"O": -1.25}, "search": "PET-MAD relaxed 192 structures, and DFT tried 4. In J/m² over the chosen one they had 0.00, 0.03, 0.07, 0.11 in r²SCAN+rVV10, roughly, and 0.00, 0.03, 0.05, 0.09 on PET-MAD."}, "top": {"outermost_cations_to_the_electrode's_first_plane_A": 2.61, "that_plane's_buckling_A": 0.31, "outermost_non-metals'_heights_beyond_those_cations_A": {"H": [0.96, 0.96, 1.36], "O": [0.31, 0.35, 0.49, 0.52, 0.56, 0.87]}, "contacts_from_the_film_to_the_electrode": [{"pair": "H–W", "per_nm2": 5.1, "shortest_and_mean_A": [1.77, 1.85]}, {"pair": "O–W", "per_nm2": 8.9, "shortest_and_mean_A": [2.05, 2.13]}, {"pair": "Hf–W", "per_nm2": 28.0, "shortest_and_mean_A": [2.83, 3.25]}], "Bader_charge_of_the_electrode's_nearer_half_e_per_nm2": 1.32, "outermost_non-metals'_mean_Bader_charges_e": {"H": -0.51, "O": -1.26}, "search": "PET-MAD relaxed 192 structures, and DFT tried 4. In J/m² over the chosen one they had 0.00, 0.09, 0.03, 0.09 in r²SCAN+rVV10, roughly, and 0.00, 0.06, 0.07, 0.10 on PET-MAD."}}, "r²SCAN+rVV10_structure": {"formula": "O96Hf48H3W55", "cell_A": [[5.221, 0.0, 0.0], [0.0, 15.035, 0.0], [2.093, 4.978, 31.773]], "only_these_atoms_are_printed": "those from 0.7 Å inside the outermost cations' planes to 3.7 Å outside", "atoms_x_y_z_A": "W 0.61 14.55 -2.92; W 3.37 13.05 -2.91; W 2.08 6.26 -2.90; W 4.89 4.95 -2.84; W 3.84 10.50 -2.83; W 2.42 3.44 -2.75; W 1.49 9.15 -2.74; W 0.94 11.77 -2.73; W 2.95 0.76 -2.71; W 5.22 2.05 -2.70; W 4.36 7.57 -2.68; O 1.32 4.89 -1.48; O 3.31 9.11 -1.36; O 4.11 3.66 -1.35; O 0.67 13.35 -1.21; O 3.24 14.22 -1.18; O 0.56 8.29 -1.11; Hf 5.00 14.92 -0.06; Hf 2.40 7.61 -0.04; Hf 2.38 12.64 -0.02; Hf 5.02 9.97 -0.01; Hf 2.53 2.51 0.03; Hf 5.05 4.98 0.09; O 0.76 1.59 0.60; O 3.34 5.95 0.68; O 3.34 10.97 0.69; Hf 2.66 14.96 17.51; Hf 2.79 5.10 17.52; Hf 5.21 2.46 17.53; Hf 0.20 7.59 17.53; Hf 0.12 12.65 17.56; Hf 2.81 9.82 17.61; O 2.14 7.00 17.85; O 4.75 5.71 17.89; O 0.82 0.67 18.03; O 3.35 1.75 18.07; O 4.05 11.28 18.11; O 1.45 11.25 18.41; H 4.60 9.12 18.50; H 4.21 14.21 18.51; H 1.52 3.65 18.90; W 2.12 7.22 19.98; W 4.90 5.80 20.04; W 0.83 0.34 20.05; W 3.25 1.73 20.12; W 1.36 12.65 20.15; W 4.46 8.54 20.17; W 1.61 9.93 20.18; W 3.69 13.99 20.19; W 4.08 11.30 20.20; W 2.61 4.45 20.27; W 0.33 3.08 20.29"}}, "polarised_downwards": {"outcome": "It stays polar, with 104% of the bulk's polarisation across its middle.", "between_the_outermost_cation_planes_A": 17.55, "barriers_at_the_bottom_and_top_eV": {"HSE06's edges on r²SCAN+rVV10's line-up": {"for_electrons": [2.77, 2.46], "for_holes": [3.38, 3.69]}, "r²SCAN+rVV10": {"for_electrons": [2.35, 2.03], "for_holes": [2.63, 2.94]}, "PBEsol": {"for_electrons": [2.02, 1.72], "for_holes": [2.37, 2.67]}, "LDA": {"for_electrons": [1.95, 1.66], "for_holes": [2.36, 2.65]}, "RPBE": {"for_electrons": [2.17, 1.87], "for_holes": [2.41, 2.71]}, "TASK": {"for_electrons": [2.85, 2.52], "for_holes": [3.0, 3.33]}, "PBEsol_on_a_finer_k-mesh": {"for_electrons": [2.0, 1.69], "for_holes": [2.4, 2.7]}}, "upward_field_in_the_film_MV_per_cm": {"r²SCAN+rVV10": -1.8, "PBEsol": -1.7, "LDA": -1.6, "RPBE": -1.7, "TASK": -1.9}, "r²SCAN+rVV10_in_the_middle": {"upward_polarisation_of_its_structure_at_no_field_uC_per_cm2": -56.8, "upward_displacement_field_uC_per_cm2": -57.6, "strain_across_the_film_percent": -0.2}, "r²SCAN+rVV10_cation_planes_from_the_bottom": {"height_A": [0.0, 2.48, 4.98, 7.49, 10.01, 12.52, 15.05, 17.55], "cations'_offset_above_their_layer's_anions_A": [null, -0.31, -0.3, -0.3, -0.3, -0.3, -0.28, null], "that_offset_in_the_bulk_A": [-0.29, -0.29, -0.29, -0.29, -0.29, -0.29, -0.29, -0.29], "states_at_the_Fermi_level_per_eV_and_cation": [0.24, 0.0088, 0.00066, 5e-05, 1.7e-05, 0.00019, 0.0054, 0.091], "cations'_mean_Bader_charge_e": [2.29, 2.65, 2.66, 2.66, 2.65, 2.65, 2.65, 2.5]}, "r²SCAN+rVV10_interfaces": {"bottom": {"outermost_cations_to_the_electrode's_first_plane_A": 2.56, "that_plane's_buckling_A": 0.35, "outermost_non-metals'_heights_beyond_those_cations_A": {"O": [0.3, 0.33, 0.43, 0.47, 0.52, 0.88]}, "contacts_from_the_film_to_the_electrode": [{"pair": "O–W", "per_nm2": 8.9, "shortest_and_mean_A": [2.02, 2.1]}, {"pair": "Hf–W", "per_nm2": 30.6, "shortest_and_mean_A": [2.82, 3.28]}], "Bader_charge_of_the_electrode's_nearer_half_e_per_nm2": -0.15, "outermost_non-metals'_mean_Bader_charges_e": {"O": -1.25}, "search": "PET-MAD relaxed 192 structures, and DFT tried 4. In J/m² over the chosen one they had 0.00, 0.09, 0.09, 0.14 in r²SCAN+rVV10, roughly, and 0.00, 0.10, 0.14, 0.21 on PET-MAD."}, "top": {"outermost_cations_to_the_electrode's_first_plane_A": 2.85, "that_plane's_buckling_A": 0.29, "outermost_non-metals'_heights_beyond_those_cations_A": {"H": [1.24, 1.42, 1.44], "O": [1.16, 1.21, 1.21, 1.23, 1.38, 1.39]}, "contacts_from_the_film_to_the_electrode": [{"pair": "H–W", "per_nm2": 6.4, "shortest_and_mean_A": [1.8, 1.88]}, {"pair": "O–W", "per_nm2": 17.8, "shortest_and_mean_A": [2.06, 2.18]}, {"pair": "Hf–W", "per_nm2": 25.5, "shortest_and_mean_A": [2.92, 3.42]}], "Bader_charge_of_the_electrode's_nearer_half_e_per_nm2": 4.43, "outermost_non-metals'_mean_Bader_charges_e": {"H": -0.47, "O": -1.25}, "search": "PET-MAD relaxed 192 structures, and DFT tried 4. In J/m² over the chosen one they had 0.00, 0.15, 0.14, 0.13 in r²SCAN+rVV10, roughly, and 0.00, 0.04, 0.06, 0.07 on PET-MAD."}}, "r²SCAN+rVV10_structure": {"formula": "O96Hf48H3W55", "cell_A": [[5.221, 0.0, 0.0], [0.0, 15.035, 0.0], [2.024, -5.096, 31.794]], "only_these_atoms_are_printed": "those from 0.7 Å inside the outermost cations' planes to 3.7 Å outside", "atoms_x_y_z_A": "W 4.95 1.91 -2.74; W 2.63 0.58 -2.72; W 1.57 6.04 -2.60; W 3.68 10.14 -2.59; W 0.78 11.49 -2.59; W 1.16 8.75 -2.58; W 3.88 7.38 -2.57; W 2.02 3.26 -2.49; W 4.48 4.69 -2.43; W 0.34 14.32 -2.41; W 3.10 12.82 -2.40; O 3.73 8.76 -0.88; O 1.09 8.86 -0.52; O 1.88 3.24 -0.47; O 4.43 4.36 -0.43; O 0.50 14.30 -0.33; O 3.12 13.06 -0.30; Hf 2.42 10.25 -0.07; Hf 5.12 7.37 -0.02; Hf 5.06 12.41 0.00; Hf 2.53 5.09 0.02; Hf 5.20 2.53 0.03; Hf 2.46 14.95 0.04; O 1.88 14.06 16.88; O 4.47 8.43 16.89; Hf 0.15 5.11 17.45; Hf 2.74 7.43 17.55; Hf 0.20 0.03 17.56; Hf 2.84 12.38 17.58; Hf 0.22 10.10 17.58; Hf 2.84 2.44 17.59; O 4.63 1.66 18.71; O 1.93 10.79 18.76; O 1.64 5.94 18.76; O 4.50 11.62 18.78; H 3.36 3.99 18.80; O 4.33 6.50 18.93; O 1.90 0.90 18.94; H 1.15 8.37 18.97; H 0.58 3.73 18.99; W 0.81 2.35 20.27; W 2.15 9.18 20.30; W 4.23 13.21 20.32; W 3.68 0.81 20.33; W 0.46 4.98 20.35; W 5.04 7.88 20.38; W 1.34 14.51 20.42; W 2.77 6.43 20.43; W 1.79 11.95 20.50; W 4.54 10.46 20.52; W 3.21 3.67 20.56"}}, "run_times": ["r²SCAN+rVV10 relaxation of the film's bulk crystal in VASP (12 atoms): 678 s on 32 vCPUs (AMD EPYC).", "r²SCAN+rVV10, PBEsol, LDA, RPBE, TASK band edges of the film's bulk crystal in VASP (12 atoms): 100 s on 32 vCPUs (AMD EPYC).", "HSE06 band edges of the film's bulk crystal in VASP (12 atoms): 1,671 s on 32 vCPUs (AMD EPYC).", "r²SCAN+rVV10 Berry phases and PBEsol optical permittivity of the film's bulk crystal in VASP (12 atoms): 1,045 s on 32 vCPUs (AMD EPYC).", "r²SCAN+rVV10 relaxation of an electrode's bulk crystal in VASP (2 atoms): 181 s on 16 vCPUs (AMD EPYC).", "r²SCAN+rVV10 relaxation and single points of a molecule in VASP (2 atoms): 117 s on 16 vCPUs (AMD EPYC).", "search for an interface's structure with the learned potential PET-MAD, 4 runs (127 to 130 atoms): 660 to 821 s each on 32 vCPUs (AMD EPYC, Intel Xeon).", "first relaxation of a capacitor with the learned potential PET-MAD, 18 runs (163 to 202 atoms): 16 to 83 s each on 8 vCPUs (AMD EPYC, Intel Xeon).", "r²SCAN+rVV10 relaxation of a capacitor in VASP, with steps from PET-MAD, 18 runs (163 to 202 atoms): 1,423 to 6,269 s each on 32 vCPUs (AMD EPYC, Intel Xeon).", "r²SCAN+rVV10 single point of a capacitor in VASP, with Bader charges by critic2, 3 runs (199 to 202 atoms): 1,097 to 1,480 s each on 32 vCPUs (AMD EPYC, Intel Xeon).", "PBEsol, LDA, RPBE single points of a capacitor in VASP, 3 runs (199 to 202 atoms): 1,199 to 1,899 s each on 32 vCPUs (AMD EPYC, Intel Xeon).", "PBEsol single point of a capacitor in VASP, 3 runs (199 to 202 atoms): 988 to 1,862 s each on 32 vCPUs (AMD EPYC, Intel Xeon).", "r²SCAN+rVV10 single point of a capacitor with spin in VASP, 3 runs (199 to 202 atoms): 3,130 to 3,774 s each on 32 vCPUs (AMD EPYC).", "TASK single point of a capacitor in VASP, 3 runs (199 to 202 atoms): 1,234 to 1,674 s each on 32 vCPUs (AMD EPYC, Intel Xeon).", "r²SCAN+rVV10 band edges and Berry phase of a crystal that repeats the film's middle in VASP, 3 runs (12 atoms): 67 to 71 s each on 32 vCPUs (Intel Xeon)."]}